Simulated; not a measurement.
{"formula": "MnNi3Zn4", "space_group": "Immm", "property": "magnetic ground state among collinear orders", "method": {"name": "r²SCAN", "program": "dft", "known_error": "On metals of V to Ni other than oxides and halides in our tests, it told rightly whether a magnet has a net moment or is an antiferromagnet in 82 of 96, made strong magnets' net moments 14% too large on average, and gave moments to 13 of 22 that have no magnetic order. Its competing phases and elements may have used any of our builds. Put on one zero, their energies agreed within 0.13 meV per atom in nine of ten, but about one magnetic run in fifty ended in another state."}, "notes": ["The moments are spins alone, and a site's is that within a sphere whose radius is about 0.4 of its atom's shortest bond.", "A label such as Ni1 counts that element's sites, in the structure's order.", "Moments that are too large can reverse the polarisation's sign, as they do in iron.", "In our tests r²SCAN made most magnetic metals' net moments too large, a few by over half. A weak moment can be several times too large, and even a large one may not be real."], "caution": "Some of these results are doubtful; see the notes after them.", "structure": {"cell": {"a": 3.361, "b": 3.774, "c": 15.436}, "sites": [["Mn", "2a", 0, 0, 0], ["Ni", "2c", 0.5, 0.5, 0], ["Ni", "4j", 0.5, 0, 0.1248], ["Zn", "4i", 0, 0, 0.2494], ["Zn", "4j", 0.5, 0, 0.3796]], "relaxed_in": "r²SCAN", "starting_structure": "a calculated one from the Alexandria database"}, "values": {"magnetic_order": "ferromagnetic", "kind_of_order_is_decided_in_this_method": true, "net_moment_μB_per_formula_unit": 4.59, "magnetisation_T": 0.55, "site_moments_μB": {"Mn": 3.73, "Ni1": 0.51, "Ni2": 0.21}, "spin_polarisation_at_fermi_level_percent": -12, "list_of_orders": [{"order": "parallel spins", "energy_meV_per_magnetic_atom": 0}, {"order": "spins opposed in none of the Mn–Mn pairs at 3.36 Å, none at 3.78 Å and all at 8.11 Å", "energy_meV_per_magnetic_atom": 4.1}, {"order": "spins opposed in none of the Mn–Mn pairs at 3.36 Å, half at 3.78 Å and 1/4 at 8.11 Å", "energy_meV_per_magnetic_atom": 26}, {"order": "spins opposed in none of the Mn–Mn pairs at 3.36 Å, all at 3.78 Å and half at 8.11 Å", "energy_meV_per_magnetic_atom": 45}, {"order": "spins opposed in all of the Mn–Mn pairs at 3.36 Å, none at 3.78 Å and half at 8.11 Å", "energy_meV_per_magnetic_atom": 72}]}, "ground_state": {"method": "r²SCAN", "program": "dft", "energy_above_hull_meV_per_atom": 39}, "notes_on_the_results": {"notes": ["By their coarse meshes of k-points, the list's energies can be several meV off.", "The polarisation is averaged over about 0.1 eV, and is negative since it favours the minority spin.", "This is the lowest state found from nine collinear starts. The list's distances and energies, per magnetic atom, are from rougher runs with fewer k-points, on the structure relaxed from parallel spins. With the two compared states relaxed and with the full k-points, the best other state lies 4.5 meV per magnetic atom higher. The list leaves out further states, from +46 up. The atoms that count as magnetic here are all of the Mn and 1/3 of the Ni."]}}